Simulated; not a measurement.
{"formula": "SrMgZnSn2", "space_group": "P4/nmm", "property": "orbital make-up of the electronic states", "method": {"name": "r²SCAN, with Löwdin's projections of the states", "program": "our DFT code", "known_error": "In our tests on 61 crystals, our DFT code and VASP agreed within 0.05 eV on a centre and 1 point on a share nine times in ten, but another choice of orbitals often changes a share by 10 to 60% of itself, and typically moves a centre by 0.1 eV, or by 0.3 for an early metal's d and 0.7 for a metal's p."}, "notes": ["Our DFT code projects the states on free atoms' orbitals, made orthogonal by Löwdin's method, and our own script averages over energy, so counts and shares are approximate.", "A shell's centre is the mean energy of the middle 80% of its filled states, over all its element's atoms, and its marks are the means around their 10% and 90% points. Its count includes its share of the bonds, so a formally empty shell has one too.", "In our tests against measurement (in arXiv:1505.05245 and arXiv:2007.11150), r²SCAN put the d states of Zn and Cd 1.6 to 3.2 eV too high.", "Energies are from the Fermi level, and states are counted down to −17 eV. A shell may have gaps between its marks, so its centre is a mean and needn't be a level. Weight in a distant band can pull a mark far out, and the centre too.", "Densities of states are of both spins, and are converged to about 5%, except beside narrow peaks and in dips. Those at the Fermi level are averaged over about 0.1 eV, so beside a steep edge they take in its tail.", "The rest of the states lies in shells that aren't named, such as most elements' outer s, or in no orbital, as between the atoms. Most metals' empty p shells aren't projected on, so their neighbours' counts and shares take in part of that weight.", "The empty d shell of Sr is projected on for the shares, and not for the counts.", "The d shell of Sr is wide enough to take in part of the neighbours' states, so its weight at the Fermi level can be too high.", "These states are calculated without spin–orbit coupling, which would split Sn 5p."], "values": {"filled_shells": {"Zn 3d": {"electrons_per_atom": 10.0, "centre_eV": -7.84, "lower_mark_eV": -8.2, "upper_mark_eV": -7.5}, "Sn 5s": {"electrons_per_atom": 1.7, "centre_eV": -7.43, "lower_mark_eV": -9.5, "upper_mark_eV": -3.2}, "Sn 5p": {"electrons_per_atom": 3.9, "centre_eV": -2.44, "lower_mark_eV": -5.7, "upper_mark_eV": -0.7}}, "states_at_the_fermi_level_per_eV_per_atom": 0.24, "mean_states_per_eV_per_atom_in_ranges_from_the_fermi_level": {"−1.5 to 0 eV": 0.37, "−0.3 to 0 eV": 0.16, "0 to 0.3 eV": 0.18, "0 to 1.5 eV": 0.3}, "shares_at_the_fermi_level_percent": {"Sn 5p": 65, "Sr 4d": 17, "Sn 5s": 7, "Zn 3d": 1, "the rest": 10}, "states_at_the_fermi_level_per_eV_per_atom_of_its_element": {"Sr 4d": 0.2, "Zn 3d": 0.011, "Sn 5s": 0.044, "Sn 5p": 0.39}}, "structure": {"origin_choice": 2, "cell": {"a": 4.703, "c": 11.764}, "sites": [["Sr", "2c", 0.25, 0.25, 0.2615], ["Mg", "2a", 0.75, 0.25, 0], ["Zn", "2c", 0.25, 0.25, 0.6316], ["Sn", "2b", 0.75, 0.25, 0.5], ["Sn", "2c", 0.25, 0.25, 0.8542]], "relaxed_in": "r²SCAN", "starting_structure": "a calculated one from the Open Quantum Materials Database"}, "ground_state": {"method": "r²SCAN", "program": "our DFT code", "energy_above_hull_meV_per_atom": 0, "magnetic_order": "none"}, "notes_on_the_results": {"notes": ["Within 1.5 eV of the Fermi level the density of states, per eV and atom and averaged over about 0.1 eV, is highest (0.59) at the lower end of that range. Within 1.5 eV of the Fermi level it is lowest (0.15) at −0.15 eV."]}, "run_times": {"this_property": ["Our DFT code, r²SCAN single point with density of states, 2 runs (10 atoms, 192 k-points, 1,176-point k-mesh for the density of states): 17 to 22 s each on 16 vCPUs (AMD EPYC).", "Of these, the runs added for the analysis of the shells (methods run: r²SCAN) used 5.9 vCPU-minutes.", "Of these, the runs added for the analysis of the Fermi level (methods run: r²SCAN) used 4.5 vCPU-minutes.", "A calculation may also rest on runs that weren't added for it."]}}